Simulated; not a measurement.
{"formula": "ThTcAsN", "space_group": "P4/nmm", "property": "electric field gradients and quadrupole couplings", "method": {"name": "r²SCAN", "program": "dft", "known_error": "In our tests on 74 crystals, none a known magnet or with a U, 83 quadrupole couplings lay typically 10% from the measured ones, but small ones can be far off, and in four salts with nearly degenerate d orbitals Fe's Mössbauer splittings were mostly 1.6 to 3 times too large."}, "notes": ["The gradients are for atoms at rest. Vzz is the tensor's principal value of largest size. A coupling is the size of eQVzz/h, for the isotope's tabulated quadrupole moment Q (Stone, IAEA, INDC(NDS)-0833, 2021).", "Spin–orbit coupling is left out, which can move the gradients at and beside Th. In our tests it moved some heavy elements' by next to nothing, and Bi's in Bi₂Se₃ by over half.", "We haven't compared a gradient at Th with measurement, so the known error doesn't cover it.", "The gradients are those of the magnetic state, whose order, uneven filling of the orbitals or slight distortion can give a site a gradient or an asymmetry that the structure's symmetry forbids. Where it makes a site's atoms differ, the largest is given. An NQR line leaves out the hyperfine field of that order, which would split it.", "The remaining notes are on the crystal's structure and ground state.", "r²SCAN can give a metal moments that are too large, or that the real one lacks, and can choose the wrong order."], "caution": "Some of these results are doubtful; see the notes after them.", "values": {"sites": {"Th": {"Vzz_1e21_V_per_m2": 14.2, "asymmetry": 0.0, "isotope": "229Th", "quadrupole_coupling_size_MHz": 1068, "highest_NQR_line_MHz": 320}, "Tc": {"Vzz_1e21_V_per_m2": 3.23, "asymmetry": 0.0, "isotope": "99Tc", "quadrupole_coupling_size_MHz": 10.1, "highest_NQR_line_MHz": 1.68}, "As": {"Vzz_1e21_V_per_m2": -5.4, "asymmetry": 0.0, "Vzz_axis": "along c", "isotope": "75As", "quadrupole_coupling_size_MHz": 40.6, "highest_NQR_line_MHz": 20.3}, "N": {"Vzz_1e21_V_per_m2": 0.76, "asymmetry": 0.0, "isotope": "14N", "quadrupole_coupling_size_MHz": 0.374, "highest_NQR_line_MHz": 0.281}}}, "structure": {"origin_choice": 2, "cell": {"a": 4.05, "c": 8.948}, "sites": [["Th", "2c", 0.25, 0.25, 0.3698], ["Tc", "2a", 0.75, 0.25, 0], ["As", "2c", 0.25, 0.25, 0.835], ["N", "2b", 0.75, 0.25, 0.5]], "relaxed_in": "r²SCAN", "starting_structure": "a calculated one from the Alexandria database"}, "ground_state": {"method": "r²SCAN", "program": "dft", "energy_above_hull_meV_per_atom": 0, "magnetic_order": "ferromagnetic", "kind_of_order_is_decided_in_this_method": false}, "notes_on_the_results": {"notes": ["By Löwdin's projections, As's p orbital along the axis of Vzz holds 1.25 electrons, and the two across it 1.21 each on average. These counts move charge from anions to cations, so they compare only between sites with like neighbours, and to about 0.03 electron. In our tests an imbalance of under 0.2 electron followed the gradient poorly.", "At Th, Tc and N, a coarser mesh of k-points may change the gradient by up to a quarter, or by 0.04 × 10²¹ V/m² where it is small.", "The remaining notes are on the crystal's structure and ground state.", "The magnetic order is undecided, since the lowest states are too close to rank with confidence."]}, "run_times": {"this_property": ["r²SCAN single point with electric field gradients, 2 runs (8 atoms, spin-polarised): 42 s (1,210 k-points) and 86 s (2,700 k-points) on 16 vCPUs (Intel Xeon).", "r²SCAN single point (8 atoms, 576 k-points, spin-polarised): 1.7 min on 4 vCPUs (Intel Xeon).", "Together these used 41 vCPU-minutes."]}}